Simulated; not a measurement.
{"formula": "Ba7AuBi2O2", "space_group": "I4/mmm", "property": "orbital make-up of the electronic states", "method": {"name": "r²SCAN+rVV10, with Löwdin's projections of the states", "program": "our DFT code", "known_error": "In our tests on 61 crystals, our DFT code and VASP agreed within 0.05 eV on a centre and 1 point on a share nine times in ten, but another choice of orbitals often changes a share by 10 to 60% of itself, and typically moves a centre by 0.1 eV, or by 0.3 for an early metal's d and 0.7 for a metal's p."}, "notes": ["Our DFT code projects the states on free atoms' orbitals, made orthogonal by Löwdin's method, and our own script averages over energy, so counts and shares are approximate.", "A shell's centre is the mean energy of the middle 80% of its filled states, over all its element's atoms, and its marks are the means around their 10% and 90% points. Its count includes its share of the bonds, so a formally empty shell has one too.", "What a shell has below the lowest energy that is counted, as in the 2s bands of N, O and F, is left out, so its count can be short.", "Energies are from the Fermi level, and states are counted down to −12 eV, or −17 for Ba 5p and Bi 6s. A shell may have gaps between its marks, so its centre is a mean and needn't be a level. Weight in a distant band can pull a mark far out, and the centre too.", "Densities of states are of both spins, and are converged to about 5%, except beside narrow peaks and in dips. Those at the Fermi level are averaged over about 0.1 eV, so beside a steep edge they take in its tail.", "The rest of the states lies in shells that aren't named, such as most elements' outer s, or in no orbital, as between the atoms. Most metals' empty p shells aren't projected on, so their neighbours' counts and shares take in part of that weight.", "The empty d shell of Ba is projected on for the shares, and not for the counts.", "The d shell of Ba is wide enough to take in part of the neighbours' states, so its weight at the Fermi level can be too high.", "These states are calculated without spin–orbit coupling, which would split Au 5d, Ba 5p and Bi 6p.", "The remaining notes are on the crystal's structure and ground state.", "r²SCAN+rVV10 can give a metal moments that are too large, or that the real one lacks, and can choose the wrong order."], "caution": "The crystal's structure or ground state is in some doubt; see the notes after the results.", "structure": {"cell": {"a": 5.321, "c": 28.943}, "sites": [["Ba", "2a", 0, 0, 0], ["Ba", "4e", 0, 0, 0.1984], ["Ba", "8g", 0, 0.5, 0.0918], ["Au", "2b", 0, 0, 0.5], ["Bi", "4e", 0, 0, 0.3214], ["O", "4e", 0, 0, 0.0944]], "relaxed_in": "r²SCAN+rVV10", "starting_structure": "a calculated one from the Alexandria database"}, "values": {"filled_shells": {"Ba 5p": {"electrons_per_atom": 5.9, "centre_eV": -14.42, "lower_mark_eV": -14.9, "upper_mark_eV": -13.8}, "Au 5d": {"electrons_per_atom": 9.8, "centre_eV": -4.02, "lower_mark_eV": -4.1, "upper_mark_eV": -3.9}, "Bi 6s": {"electrons_per_atom": 1.8, "centre_eV": -10.47, "lower_mark_eV": -10.7, "upper_mark_eV": -10.4}, "Bi 6p": {"electrons_per_atom": 4.8, "centre_eV": -1.97, "lower_mark_eV": -2.6, "upper_mark_eV": -1.6}, "O 2p": {"electrons_per_atom": 5.3, "centre_eV": -4.02, "lower_mark_eV": -4.6, "upper_mark_eV": -3.3}}, "states_at_the_fermi_level_per_eV_per_atom": 0.055, "mean_states_per_eV_per_atom_in_ranges_from_the_fermi_level": {"−1.5 to 0 eV": 0.17, "−0.3 to 0 eV": 0.22, "0 to 0.3 eV": 0.14, "0 to 1.5 eV": 0.7}, "shares_at_the_fermi_level_percent": {"Ba 5d": 85, "Bi 6p": 3, "Au 5d": 1, "the rest": 11}, "states_at_the_fermi_level_per_eV_per_atom_of_its_element": {"Ba 5d": 0.08, "Au 5d": 0.008, "Bi 6s": 0.0, "Bi 6p": 0.009, "O 2p": 0.001}}, "ground_state": {"method": "r²SCAN+rVV10", "program": "our DFT code", "energy_above_hull_meV_per_atom": 48, "magnetic_order": "antiferromagnetic"}, "notes_on_the_results": {"notes": ["Within 1.5 eV of the Fermi level the density of states, per eV and atom and averaged over about 0.1 eV, is highest (0.95) at +1.25 eV. Unaveraged, it is under 0.002, as in a gap or a very light band, from about −1.38 to −1.08 eV.", "The remaining notes are on the crystal's structure and ground state.", "The ground state's bands, in r²SCAN+rVV10, touch or overlap only slightly, and that functional can close a real gap.", "The ground state leaves out spin–orbit coupling, which would change its few states at the Fermi level."]}, "run_times": {"this_property": ["Our DFT code, r²SCAN+rVV10 single point with density of states, 2 runs (24 atoms, 196 k-points, 1,183-point k-mesh for the density of states, spin-polarised): 10 to 11 min each on 16 vCPUs (AMD EPYC).", "Of these, the runs added for the analysis of the shells (methods run: r²SCAN+rVV10) used 2.9 vCPU-hours.", "Of these, the runs added for the analysis of the Fermi level (methods run: r²SCAN+rVV10) used 2.7 vCPU-hours.", "A calculation may also rest on runs that weren't added for it."]}}